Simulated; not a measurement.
{"formula": "Cs3SmHo2S6", "space_group": "C2/m", "property": "relaxed structure and formation energy", "method": {"name": "r²SCAN+rVV10", "program": "our DFT code"}, "notes": ["A learned potential took the relaxation's first steps, and DFT finished it. No distortion of lower symmetry was looked for, except any that an order of spins or orbitals brings, so the crystal may be unstable against one.", "The hull is built from a list of measured and predicted phases of these elements, in the same method. Most of those were relaxed by a learned potential and then loosely by DFT, which in a few left the potential's cell as it was.", "A label such as Cs1 counts that element's sites, in the structure's order.", "The formation energy is relative to bcc Cs, rhombohedral Sm, hcp Ho (taken without spin, though weak 5d moments would lower that metal by about 20 meV per atom in r²SCAN with 4f frozen) and orthorhombic S₈.", "Our list of phases has no other structure of this formula, so none was compared.", "Sm and Ho are calculated as trivalent, with their 4f electrons held in the core, so those moments and levels are left out. Their PAW files are pslibrary's, regenerated with an added f projector that was set by agreement with VASP.", "Holding 4f in the core leaves false steps in formation energy from one lanthanide to the next. The energy above the hull mostly cancels these steps. A frozen 4f shell overstates the lanthanides' contraction. In our r²SCAN tests against measured cells, insulators' volumes were typically 2% too large with Pr or Nd and 1 to 2% too small with Dy to Tm, against 0.5% too large with Y, La or Lu. Sm's empty 4f level may really lie below the conduction band, and narrow the gap.", "The gap in r²SCAN+rVV10 is usually too narrow, unless a real 4f level lies inside it."], "structure": {"cell": {"a": 7.051, "b": 12.213, "c": 8.362, "beta": 106.32}, "sites": [["Cs", "2a", 0, 0, 0], ["Cs", "4g", 0, 0.3346, 0], ["Sm", "2d", 0, 0.5, 0.5], ["Ho", "4h", 0, 0.1667, 0.5], ["S", "4i", 0.2209, 0, 0.683], ["S", "8j", 0.2312, 0.3299, 0.6837]], "relaxed_in": "r²SCAN+rVV10", "before_relaxation": {"source": "a calculated one from the Alexandria database", "space_group": "C2/m", "cell": {"a": 7.144, "b": 12.374, "c": 8.414, "beta": 106.44}, "sites": [["Cs", "2a", 0, 0, 0], ["Cs", "4g", 0, 0.3342, 0], ["Sm", "2d", 0, 0.5, 0.5], ["Ho", "4h", 0, 0.1667, 0.5], ["S", "4i", 0.2209, 0, 0.6819], ["S", "8j", 0.2306, 0.3301, 0.6823]]}}, "values": {"formation_energy_eV_per_atom": -2.168, "energy_above_hull_meV_per_atom": 4, "band_gap_eV": 2.4, "gap_is_direct": false, "least_direct_gap_eV": 2.71, "density_g_per_cm3": 5.15, "volume_Å3_per_atom": 28.79, "magnetic_order_without_4f_moments": "none", "dimensions_of_bonding": 3, "is_polar": false, "nearest_neighbours_Å": {"Ho–S": 2.75, "Sm–S": 2.81, "Cs–S": 3.43}, "neighbours": {"Cs1": "6 S (2 at 3.43 and 4 at 3.48 Å)", "Cs2": "6 S (2 at 3.44, 2 at 3.47 and 2 at 3.48 Å)", "Sm": "6 S at 2.81 Å [SmS₆ octahedron, angles 85 to 95°]", "Ho": "6 S at 2.75 Å [HoS₆ octahedron, angles 85 to 94°]", "S1": "2 Ho at 2.75 Å, 1 Sm at 2.81 Å and 3 Cs (1 at 3.43 and 2 at 3.47 Å)", "S2": "2 Ho at 2.75 Å, 1 Sm at 2.81 Å and 3 Cs (1 at 3.44 and 2 at 3.48 Å)"}, "lowest_mixture_of_other_formulas": [{"formula": "CsHoS2", "space_group": "P6_3/mmc", "share_of_atoms": 0.667, "formation_energy_eV_per_atom": -2.181, "structure_is_from": "the Materials Project"}, {"formula": "CsSmS2", "space_group": "R-3m", "share_of_atoms": 0.333, "formation_energy_eV_per_atom": -2.155, "structure_is_from": "the Materials Project"}], "energy_above_that_mixture_meV_per_atom": 4}, "notes_on_the_results": {"notes": ["Through its 6 S, Sm shares edges with 6 Ho. Through its 6 S, Ho shares edges with 3 Sm and 3 Ho. That count leaves out Cs.", "No moments survive from a start with parallel spins.", "The band gap is indirect, from Γ to the zone-boundary point k = (0, 1, 0). The least direct gap lies at a point near k = (0.5, 0.39, −0.5). Here k is in the reciprocal axes of the conventional cell."], "on_the_method": {"known_error": "On compounds with a large volume per atom in our tests, it missed measured formation enthalpies by 0.06 eV per atom and volumes by 1.7% on average. Its competing phases and elements may have used any of our builds. Put on one zero, their energies agreed within 0.13 meV per atom in nine of ten, but about one magnetic run in fifty ended in another state."}}, "run_times": {"relaxation_and_ground_state": ["The learned potential PET-OMat, first guess at the structure, which DFT may not use (12 atoms): 8 s on 4 vCPUs (AMD EPYC).", "Our DFT code, r²SCAN+rVV10 single point (12 atoms, 24 k-points, spin-polarised): 25 s on 4 vCPUs (Intel Xeon).", "Our DFT code, r²SCAN+rVV10 single point (12 atoms, 108 k-points): 8 s on 16 vCPUs (Intel Xeon).", "Our DFT code, r²SCAN+rVV10 relaxation (12 atoms, 24 k-points, 4 steps): 9 s on 16 vCPUs (Intel Xeon).", "Our DFT code, r²SCAN+rVV10 single point with band energies, 3 runs (12 atoms, 30 k-points): from 6 s (bands at 36 k-points) to 13 s (bands at 77 k-points) on 16 vCPUs (Intel Xeon), summing to 28 s.", "Together these used 14 vCPU-minutes."]}}